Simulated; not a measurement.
{"title": "A matched pair for the selective deposition of Ru: Ru(EtCp)₂, with hexyne as the inhibitor, on oxidised Co and on SiOCH", "precursor": "Ru(EtCp)₂ [bis(ethylcyclopentadienyl)ruthenium]", "inhibitor": "hexyne [3-hexyne]", "co-reactant": "H₂ [hydrogen]", "series": ["Selective deposition: Ru(EtCp)₂ [bis(ethylcyclopentadienyl)ruthenium], after hexyne [3-hexyne], on two surfaces. The first is each member in turn, and the second is methylated amorphous SiO₂ (a model of SiOCH), with 2.8 Si–CH₃ and 1.4 OH per nm²", "Selective deposition: Ru(EtCp)₂ [bis(ethylcyclopentadienyl)ruthenium], after each inhibitor, on two surfaces. The first is wurtzite CoO(0001) with 5.7 bridging OH per nm² (a model of cobalt's native oxide), and the second is methylated amorphous SiO₂ (a model of SiOCH), with 2.8 Si–CH₃ and 1.4 OH per nm²"], "method": "Plane-wave PAW DFT, on periodic slabs. Learned potentials quenched any glass and proposed the poses and paths, and r²SCAN+rVV10 refined the lowest, so it gives the structures, bond lengths and charges. The other functionals' energies are single points on those structures, with hybrids only where the slab has a gap. A lower pose or path may exist, and only a few sorts of first reaction were searched. On a layer those were up to three sorts at what is left of the surface, and one attack on the inhibitor.", "known_errors": "Such calculations failed our test of whether they predict a measured selectivity. A kinetic rule, which we fixed beforehand, turned their energies into a call of growth on one surface, on the other, or with no selectivity. It was right for 22 of 50 published cases (44%), where always saying “no selectivity” is right for 25. Of the 25 selective cases it got 6 and had 3 backwards, and it called 9 of the other 25 selective. Where all the functionals agreed it was right for 19 of 38. On 24 further cases it got 11, as does that same guess. This tests the slabs, the energies and that rule together, and says nothing of any one energy's accuracy. The simpler comparisons of rates that are given here weren't tested themselves, and neither they nor the methods' agreement should be read as a forecast of whether or where a film grows. Each surface is one small, ideal patch, which is taken to stay as it is. A rate is that of the most reactive site that was found, however scarce, so a face with few such sites can seem as reactive as one with many. Steps, grain boundaries, dirt, later reactions, the precursor's decomposition in the gas and the growth of nuclei are left out, so a ratio of first steps' rates isn't a film's selectivity. This method's transition states missed our check against measurements: r²SCAN+rVV10 put 18 of 19, mostly of small molecules on silicon and metals, lower against the gas than experiments do, and was off by 0.38 eV on average (76% of their mean size, or 3.7 decades in a rate at 250 °C), and rev-vdW-DF2 by 0.30 eV (59%). A second check judged r²SCAN+rVV10's mean errors by pass marks that we fixed beforehand. Its measurements are mostly of small molecules, and its desorptions mostly of weakly bound ones, near 200 K. The 55 free-energy barriers to desorption from metals were 22% off, mostly too high, which passes, but is no better than guessing one value for all (rev-vdW-DF2 was 30% off, mostly too low, and misses). Without Au and Ag r²SCAN+rVV10's error is 32%, which would miss. The 31 on bare oxides and graphite were 18% off, which passes (rev-vdW-DF2 was 29% off, and misses). The 20 prefactors of desorption were 1.5 decades off, mostly too high, which only just passes, but is no better than guessing one value for all. The 16 free-energy barriers to a first reaction on metals were 26% off, mostly too low, which misses (rev-vdW-DF2 was 26% off, mostly too low, and misses). The 14 free-energy barriers to a layer's decomposition on metals were 51% off, mostly too high, which misses, and is no better than guessing one value for all (rev-vdW-DF2 was 50% off, and misses). The worst was four times too high, in a perfect layer that left its fragments no free site, and 3 more layers gave no value. The 10 chances that a precursor reacts at a collision were 4.2 decades off, too high in 8, which misses, and is no better than guessing one value for all (rev-vdW-DF2 was 4.0 decades off, too high in 8, and misses). About half of those references are our estimates from the dose that saturates a face, whereas the calculation is for its best site. The 12 chances that H₂ or CH₄ reacts at a collision with a metal were 1.6 decades off, too high in 12, which passes (rev-vdW-DF2 was 1.0 decades off, too high in 10, and passes). The 43 full layers' densities were 27% off, which misses. On metals the outcome was right for 42 of 43 molecules that react on heating, and 18 of 27 that leave whole, which misses. Another 5 of its slowest cases hadn't ended. No rate was checked for a precursor of Mo, Ru or Hf, on a native oxide, or for any precursor on a layer. On the cobalt oxide, rev-vdW-DF2 and optB88-vdW nearly close the slab's gap (to 0.1 and 0.2 eV, against 0.9 in r²SCAN+rVV10 and 2.6 in HSE06-D3(BJ)), so their values there deserve less trust. For two layers' loss by heat they put the products 0.4 to 1.1 eV (18 to 36%) below r²SCAN+rVV10's, where HSE06-D3(BJ) put them 0.3 eV above. The SiOCH slab may not be in its lowest form. ", "definitions": "Energies are electronic ones, in eV, with no zero-point term. A binding energy, a top and a reaction energy count from the surface and the molecule apart, and are negative where they lie lower. A reaction's top is its highest saddle, or what stands in for one, and its products may lie higher still. Its barrier is that top above the whole molecule's bound state, as it's given. No barrier was searched between that state and the gas or a path's start, so the desorption barrier is taken as the binding's size. A reaction's values are those of the site where its path was followed, and its product may lie lower at another. A table of the fastest reaction's rates takes each method's own fastest at each temperature. But on a layer each reaction's way in from the gas was followed too, and gives the top where it's the harder step. A layer's loss counts from the intact layer, with any co-reactant apart. It's that of one of the better-held molecules, so a weaker one may go sooner, and the last ones later. A method that has no value for it is given r²SCAN+rVV10's in the fates. Those and the uptakes are a freshly dosed layer's, before any co-reactant. A star marks what is bound to the surface, and ·H a molecule or ligand that has taken up a hydrogen.", "rates": {"about": "Rates are by transition-state theory, from each named method's energies on r²SCAN+rVV10's structures, with a value for each temperature. The spread is the range of the methods' logarithms. rev-vdW-DF2 and optB88-vdW are close kin, so their agreement shows little. Gases are ideal, with their translation, rigid rotation, symmetry number and spin. Calculated vibrations are r²SCAN+rVV10's harmonic ones, of the whole molecule and of the surface's light atoms that it engages. A small imaginary one counts as real, and any under 50 cm⁻¹ is raised to that. Estimated vibrations come from a rule of ours, which turns a gas's rigid motions into soft vibrations and is fitted to calculated ones, so their prefactors are only typical ones. On 919 calculated states, most of them outside that fit, it misses the free energy's thermal part by 12% on average (about 13-fold in a rate at 280 °C), and by far more with bulky ligands, so it's shifted to match a like calculated state where there is one. For a bulky precursor that is bonded or reacting on an insulator's layer, that shift instead comes from fits of ours to how tightly its structure is held, made on about 4,000 calculated states. With each face left out in turn, they miss those states' thermal part by 5% on average (about threefold in a rate at 250 °C). They're less sure in the most crowded states, and at a top that is no saddle. Every site is taken to cover 0.2 nm², to match the calculated one, to ignore its neighbours and to trap each molecule that strikes it while it's empty. Desorption follows from that by detailed balance. “At once” marks a constant over kT/h, about 10¹³ s⁻¹, where this theory fails and no spread is given. A reaction's rate is how fast an unreacted site is converted for good, if that were its only reaction. A product can fall back until its by-product leaves, or until a further step uses it up, which is assumed to take a second. Only the time that a site spends unreacted is counted, so a rate can exceed that step's. A layer's group that leaves as a molecule counts as lost only once it's in the gas. The rate includes the wait for a molecule, so it can't exceed the collisions, and methods that all reach that limit may still differ on the barrier. Tunnelling, other conformers and a weakly bound molecule's free gliding are left out, so the spread isn't the whole error. These are single steps on an ideal face, and not rates of growth.", "celsius": [150, 250, 350], "pressures_Pa": {"precursor": 10, "inhibitor": 100, "co-reactant": 100}}, "surfaces": {"oxidised Co": {"is": "wurtzite CoO(0001) with 5.7 bridging OH per nm² (a model of cobalt's native oxide)", "note": "A real native oxide is disordered, has the metal beneath it, and is closer to Co(OH)₂ and rock-salt CoO, whose Co has six bonds. Wurtzite stands in for those because a rock-salt slab had several orbital states within about 0.1 eV, between which repeated runs differed. No Hubbard U is applied to Co.", "slab's_band_edges_from_the_vacuum_eV": {"r²SCAN+rVV10": {"highest_filled": -4.19, "lowest_empty": -3.25}, "HSE06-D3(BJ)": {"highest_filled": -5.26, "lowest_empty": -2.65}}}, "SiOCH": {"is": "methylated amorphous SiO₂ (a model of SiOCH), with 2.8 Si–CH₃ and 1.4 OH per nm²", "note": "This is one patch of 1.5 nm² of one glass, whose sites differ from each other and from other patches'. It has strained small rings, and hollows about 5 Å deep. Its methyls are all on top, where a real low-k film also has them inside, and often pores.", "slab's_band_edges_from_the_vacuum_eV": {"r²SCAN+rVV10": {"highest_filled": -7.73, "lowest_empty": -1.43}, "HSE06-D3(BJ)": {"highest_filled": -8.57, "lowest_empty": -1.24}}}}, "precursor_on_the_clean_surfaces": {"SiOCH": {"cell": "1.45 nm², 109 atoms before the gas, 1×1 k-points and 540 eV", "whole_molecule": {"shortest_distances_Å": {"its C to the face's H": 2.1}, "bader_charge_of_the_bound_molecule_e": 0.03, "binding_energy_eV": {"r²SCAN+rVV10": -0.84, "rev-vdW-DF2": -0.77, "optB88-vdW": -1.1, "HSE06-D3(BJ)": -0.97, "ωB97M-V": -0.9, "spread": "0.33 eV (39%)"}, "vibrations": "calculated", "desorption": {"log10_prefactor_per_second_at_250_C": 17.3, "log10_rate_constant_per_second": {"r²SCAN+rVV10": [8.6, 10.3, 11.4], "rev-vdW-DF2": [9.3, 10.9, 11.9], "optB88-vdW": [9.3], "HSE06-D3(BJ)": [7.0, 9.0, 10.3], "ωB97M-V": [10.8]}}}, "fastest_reaction_by_r²SCAN+rVV10_at_250_C": {"equation": "O–H* + Ru(EtCp)₂ → O–Ru(EtCp)* + EtCpH", "doubts": ["Some of these results are doubtful; see the notes after them."], "sort": "exchange of its EtCp with the face's O–H", "lengths_at_its_top_Å": {"O–H, parting": 1.24, "H–C, forming": 1.35, "Ru–O, forming": 2.17}, "reaction_energy_with_the_by_product_in_the_gas_eV": {"r²SCAN+rVV10": 1.98, "rev-vdW-DF2": 1.89, "optB88-vdW": 1.57, "HSE06-D3(BJ)": 1.96, "ωB97M-V": 2.02, "spread": "0.45 eV (23%)"}, "desorption_barrier_of_the_by_product_eV": {"r²SCAN+rVV10": 1.73, "rev-vdW-DF2": 1.62, "optB88-vdW": 1.71, "HSE06-D3(BJ)": 1.57, "ωB97M-V": 1.57, "spread": "0.16 eV (9%)"}, "vibrations": "calculated", "log10_prefactor_per_second_at_250_C": 12.2, "notes_on_the_results": {"doubts": ["A stretch of its way has no located saddle, and a higher one may lie there."]}}}}, "inhibitor_on_the_clean_surfaces": {"oxidised Co": {"cell": "1.40 nm², 120 atoms before the gas, 1×1 k-points and 540 eV", "whole_molecule": {"shortest_distances_Å": {"its H to the face's Co": 2.58}, "bader_charge_of_the_bound_molecule_e": -0.02, "binding_energy_eV": {"r²SCAN+rVV10": -0.75, "rev-vdW-DF2": -0.54, "optB88-vdW": -0.74, "HSE06-D3(BJ)": -0.7, "spread": "0.21 eV (28%)"}, "vibrations": "calculated", "desorption": {"log10_prefactor_per_second_at_250_C": 16.8, "log10_rate_constant_per_second": {"r²SCAN+rVV10": [8.9, 10.5, 11.5], "rev-vdW-DF2": [11.5, 12.5, "at once"], "optB88-vdW": [9.0, 10.5, 11.5], "HSE06-D3(BJ)": [9.5, 10.9, 11.9], "spread": [2.0, null]}}}, "fastest_reaction_by_r²SCAN+rVV10_at_250_C": {"equation": "O–H* + hexyne → O–(hexyne·H)*", "doubts": ["Some of these results are doubtful; see the notes after them."], "sort": "addition of the face's O–H across its C≡C bond", "lengths_at_its_top_Å": {"O–H, parting": 0.97, "H–O, forming": 2.39, "O–C, forming": 2.28}, "bader_charge_of_the_gas's_atoms_at_its_end_e": 0.58, "reaction_energy_eV": {"r²SCAN+rVV10": -1.93, "rev-vdW-DF2": -1.84, "optB88-vdW": -1.93, "HSE06-D3(BJ)": -1.75, "spread": "0.18 eV (9%)"}, "vibrations": "calculated", "log10_prefactor_per_second_at_250_C": 11.1, "notes_on_the_results": {"doubts": ["Its top is that of an earlier step, on the one way that DFT traced back from its path's start, and another way might be lower.", "Its reaction energy is that of a lower form of the product, to which no way was calculated."]}}}}, "inhibitor_layers": {"oxidised Co": {"form": "a layer of C₆H₁₁ from hexyne, held by C–O and C–Co bonds, in place of some of the face's H (hexyne + H* → C₆H₁₁*)", "molecules_in_the_cell": 4, "molecules_per_nm2": 2.8, "height_Å": 4.1, "bonds_to_the_face": {"C–Co": {"for_each_molecule": 0.8, "mean_Å": 2.15}, "C–O": {"for_each_molecule": 1.0, "mean_Å": 1.31}}, "share_of_the_face_hidden_from_above": 0.89, "widest_opening_from_above_Å": 1.8, "widest_opening_with_one_missing_Å": 4.4, "face's_protons_left_in_the_cell": {"O–H": 4}, "energy_of_adding_the_first_eV": {"r²SCAN+rVV10": -2.09, "rev-vdW-DF2": -1.9, "optB88-vdW": -2.04, "HSE06-D3(BJ)": -2.0, "spread": "0.19 eV (9%)"}, "loss_by_heat": {"equation": "C₆H₁₁O* + H* → C₆H₁₂O", "doubts": ["The C₆H₁₂O that leaves is the enol. The ketone wasn't searched, and may leave sooner.", "Some of these results are doubtful; see the notes after them."], "reaction_energy_with_the_by_product_in_the_gas_eV": {"r²SCAN+rVV10": 2.73, "rev-vdW-DF2": 2.03, "optB88-vdW": 2.41, "HSE06-D3(BJ)": 2.81, "spread": "0.78 eV (29%)"}, "vibrations": "calculated", "log10_rate_per_molecule_per_second": {"r²SCAN+rVV10": [-12.0, -6.0, -2.2], "rev-vdW-DF2": [-4.9, -1.3, 1.1], "optB88-vdW": [-8.2, -2.9, 0.4], "HSE06-D3(BJ)": [-13.0, -6.9, -3.3], "spread": [8.1, 5.6, 4.4]}, "notes_on_the_results": {"doubts": ["Its saddle is very loose, or another motion's."]}}, "loss_by_H₂": {"equation": "C₆H₁₁O* + H₂ → C₆H₁₂O + H*", "doubts": ["The C₆H₁₂O that leaves is the enol. The ketone wasn't searched, and may leave sooner."], "note": "In r²SCAN+rVV10 its top is crossed far faster than this, and the rate is set by the escape of what leaves.", "reaction_energy_with_the_by_product_adsorbed_eV": {"r²SCAN+rVV10": 0.34, "rev-vdW-DF2": 0.29, "optB88-vdW": 0.3, "HSE06-D3(BJ)": 0.23, "spread": "0.11 eV (32%)"}, "reaction_energy_with_the_by_product_in_the_gas_eV": {"r²SCAN+rVV10": 1.87, "rev-vdW-DF2": 1.5, "optB88-vdW": 1.84, "HSE06-D3(BJ)": 1.82, "spread": "0.37 eV (20%)"}, "the_same_with_the_product_settled_to_a_lower_form_which_the_rates_do_not_use_eV": {"r²SCAN+rVV10": 1.58, "rev-vdW-DF2": 1.08, "optB88-vdW": 1.44, "HSE06-D3(BJ)": 1.46, "spread": "0.50 eV (32%)"}, "vibrations": "calculated"}, "notes_on_the_results": {"doubts": ["By r²SCAN+rVV10 this form wouldn't be taken up in 100 s at 100 Pa and then stay for a second, between 100 and 300 °C, so the layer may not form."]}}, "SiOCH": {"no_layer": "No layer was built, since by r²SCAN+rVV10 the whole molecule leaves within a second even at 100 °C, and no reaction that was found would leave a lasting product within an hour at 1 kPa and up to 400 °C."}}, "precursor_on_a_full_layer": {"oxidised Co": {"note": "These take the layer as given, though r²SCAN+rVV10 doesn't show it to stay at 150 or 250 or 350 °C.", "cell": "1.40 nm², with 184 atoms in the slab and its layer, 1×1 k-points and a cutoff of 540 eV", "not_searched": ["The clean face's reaction Ru(EtCp)₂ → Ru(EtCp)* + EtCp* wasn't searched here."], "whole_molecule": {"shortest_distances_Å": {"its H to an inhibitor's H": 2.21}, "height_of_its_Ru_above_the_undisturbed_layer's_highest_heavy_atom_Å": 2.3, "bader_charge_of_the_bound_molecule_e": 0.01, "binding_energy_eV": {"r²SCAN+rVV10": -0.66, "rev-vdW-DF2": -0.58, "optB88-vdW": -0.86, "HSE06-D3(BJ)": -0.65, "spread": "0.28 eV (42%)"}, "vibrations": "estimated", "desorption": {"log10_prefactor_per_second_at_250_C": 18.2, "log10_rate_constant_per_second": {"r²SCAN+rVV10": [11.7, 12.9, "at once"], "rev-vdW-DF2": [12.7, "at once", "at once"], "optB88-vdW": [9.3, 11.0, 12.2], "HSE06-D3(BJ)": [11.8, "at once", "at once"], "spread": [3.4, null, null]}}}}}, "precursor_on_a_layer_with_one_molecule_missing": {"oxidised Co": {"note": "These take the layer as given, though r²SCAN+rVV10 doesn't show it to stay at 150 or 250 or 350 °C.", "cell": "1.40 nm², with 168 atoms in the slab and its layer, 1×1 k-points and a cutoff of 540 eV", "not_searched": ["The clean face's reaction Ru(EtCp)₂ → Ru(EtCp)* + EtCp* wasn't searched here."], "whole_molecule": {"shortest_distances_Å": {"its C to the face's H": 2.22}, "height_of_its_Ru_above_the_undisturbed_layer's_highest_heavy_atom_Å": 0.6, "bader_charge_of_the_bound_molecule_e": 0.03, "binding_energy_eV": {"r²SCAN+rVV10": -0.93, "rev-vdW-DF2": -0.82, "optB88-vdW": -1.17, "HSE06-D3(BJ)": -0.92, "spread": "0.35 eV (38%)"}, "vibrations": "estimated", "desorption": {"log10_prefactor_per_second_at_250_C": 18.2, "log10_rate_constant_per_second": {"r²SCAN+rVV10": [8.5, 10.4, 11.6], "rev-vdW-DF2": [9.8, 11.5, 12.5], "optB88-vdW": [5.7, 8.1, 9.7], "HSE06-D3(BJ)": [8.6, 10.5, 11.7], "spread": [4.1, 3.4, 2.8]}}}, "fastest_reaction_by_r²SCAN+rVV10_at_250_C": {"equation": "Ru(EtCp)₂ → C₁₄H₁₇Ru* + H*, by C–H scission, and then H₂O leaves to the gas", "sort": "scission of one of its C–H bonds", "lengths_at_its_top_Å": {"C–H, parting": 1.56, "H–O, forming": 1.12, "C–Co, forming": 2.13}, "reaction_energy_with_the_by_product_in_the_gas_eV": {"r²SCAN+rVV10": 1.21, "rev-vdW-DF2": 1.21, "optB88-vdW": 0.87, "HSE06-D3(BJ)": 1.25, "spread": "0.38 eV (31%)"}, "desorption_barrier_of_the_by_product_eV": {"r²SCAN+rVV10": 1.04, "rev-vdW-DF2": 0.93, "optB88-vdW": 0.95, "HSE06-D3(BJ)": 0.93, "spread": "0.11 eV (11%)"}, "vibrations": "calculated and estimated", "log10_prefactor_per_second_at_250_C": 12.1}, "other_reactions": [{"equation": "O–H* + Ru(EtCp)₂ → O–Ru(EtCp)* + EtCpH", "r²SCAN+rVV10": {"reaction_energy_with_the_by_product_in_the_gas_eV": 1.57}}, {"equation": "O–[C₆H₁₁]* + Ru(EtCp)₂ → O–Ru(EtCp)* + [C₆H₁₁]EtCp*, where the inhibitor's group is in square brackets", "doubts": ["Some of these results are doubtful; see the notes after them."], "r²SCAN+rVV10": {"reaction_energy_eV": 1.11}, "notes_on_the_results": {"doubts": ["Its saddle wasn't followed down to the reactants and the products.", "Other bonds changed too, or an inhibitor was pushed up, and the energies include that."]}}]}}, "comparison": {"about": "These are calculated steps on ideal slabs, and no forecast of whether or where a film grows, even where the methods agree. A rule that we built on such steps called 22 of 50 published cases of selective deposition rightly (44%), where always saying “no selectivity” gets 25. What follows comes from the same states as the rates above. The precursor's uptake is how often an empty site gains it for at least a second. Where the bound molecule stays that long, every collision is assumed to count, less any that a calculated saddle before that state turns back. Otherwise it's the collisions times the chance of its likeliest reaction that leaves its central atom there. It has a range where a product can fall back or carry that atom off, or where the whole molecule, if it ignored its neighbours, would fill most sites but leaves within a second, as the further step that uses that state up takes a second or no time. Where r²SCAN+rVV10 has a by-product leave within that second, its calculated exit is the further step, and gives no range. By our own criterion the inhibitor stays where a lone molecule takes the layer's form within 100 s at 100 Pa, and then can't return to the gas within a second. A form that loses an H to a metal, or an acidic one to a bare metallic nitride's N or a metal's adsorbed O (whose hop to the metal is assumed), stays instead unless it's over 0.2 eV uphill in free energy, with that H adsorbed or gone as H₂ at 0.1 Pa, and always where we lack the H's energy. The layer is then taken to be complete, unless heat removes one of its molecules, or takes one over the top of a scission on a metal (other than a β hydrogen's), within a second, which may only thin it, and the precursor then has no rate. Nor has it where a form that wouldn't last crosses such a top, or loses one of two fragments other than H, sooner than it returns to the gas. Otherwise, where no form stays the surface is taken to be clean, though a few molecules may still break there, and where only another form does, whose layer wasn't calculated, the precursor has no rate. A layer is full by our own cut-off on what a further molecule gains, and a missing molecule's site is as it was before the inhibitor came. Further bonds, cross-links and reactions of a molecule's leftover ligands are left out, and only a few sorts of loss were searched. A form that has given off a by-product is assumed not to return, though on a hydroxylated oxide it might, by taking a neighbouring OH's proton.", "the_inhibitor's_fate": {"oxidised Co": {"r²SCAN+rVV10": ["reacts too slowly to stay", "reacts too slowly to stay", "reacts too slowly to stay"], "rev-vdW-DF2": ["stays", "stays", "doesn't stay but may change the face"], "optB88-vdW": ["stays", "stays", "has no known fate (its layer's energies and a lone molecule's disagree)"], "HSE06-D3(BJ)": ["reacts too slowly to stay", "reacts too slowly to stay", "reacts too slowly to stay"]}, "SiOCH": {"r²SCAN+rVV10": ["reacts too slowly to stay", "reacts too slowly to stay", "reacts too slowly to stay"], "rev-vdW-DF2": ["reacts too slowly to stay", "reacts too slowly to stay", "reacts too slowly to stay"], "optB88-vdW": ["reacts too slowly to stay", "reacts too slowly to stay", "reacts too slowly to stay"], "HSE06-D3(BJ)": ["reacts too slowly to stay", "reacts too slowly to stay", "reacts too slowly to stay"], "ωB97M-V": ["reacts too slowly to stay", "reacts too slowly to stay", "reacts too slowly to stay"]}}, "log10_of_the_precursor's_uptake_on_oxidised Co_over_that_on_SiOCH": {"without the inhibitor": {"r²SCAN+rVV10": ["11.7 to 15.6", 12.4, 9.8], "rev-vdW-DF2": ["13.1 to 16.1", 12.7], "optB88-vdW": ["9.9 to 13.6", 10.9, 8.9], "HSE06-D3(BJ)": ["12.6 to 15.9", 12.1, 9.5]}}, "at_250_C": {"the inhibitor": "By r²SCAN+rVV10, on oxidised Co the inhibitor reacts too slowly to stay, and on SiOCH it reacts too slowly to stay. On oxidised Co the inhibitor would react in about 10^4.5 s, so a longer dose or a slightly lower barrier would leave some of it. By rev-vdW-DF2 and optB88-vdW, on oxidised Co it stays.", "without the inhibitor": "By r²SCAN+rVV10, on oxidised Co the precursor is taken up by reacting (Ru(EtCp)₂ → C₁₄H₁₇Ru* + H*, by C–H scission, and then H₂O leaves to the gas, taking the face's OH with it (one of its paths)), at about 10^-2 s⁻¹. On oxidised Co part of that reaction's way has no calculated top, so the rate may be too high. On SiOCH the precursor is taken up by reacting (O–H* + Ru(EtCp)₂ → O–Ru(EtCp)* + EtCpH), at under 10^-10 s⁻¹. On SiOCH part of that reaction's way has no calculated top, so the rate may be too high. Its calculated uptake is at least tenfold faster on oxidised Co by all 4 methods."}}, "run_times": {"about": "Measured hours of all the calculations that this pair draws on, most of which other records share. A card is a GPU.", "programs": ["dft", "dft", "PET-MAD-S 1.6.0", "PET-OMat-S 1.0.0", "simple-dftd3 1.7"], "r²SCAN+rVV10": {"core_hours": 2456.56, "card_hours": 4.24}, "rev-vdW-DF2": {"core_hours": 106.34}, "optB88-vdW": {"core_hours": 118.57}, "HSE06-D3(BJ)": {"core_hours": 588.89, "card_hours": 0.54}, "ωB97M-V": {"core_hours": 0.42, "card_hours": 0.14}, "searches, and other runs": {"core_hours": 687.31, "card_hours": 0.36}}}